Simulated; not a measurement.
{"formula": "Ba2MnNbS6", "space_group": "Fm-3m", "property": "magnetocrystalline anisotropy and orbital moments", "method": {"name": "r²SCAN with spin–orbit coupling, in the projected form, by second variation, summed by tetrahedra", "program": "dft", "known_error": "On 20 ferromagnetic metals in our tests, given their measured structures and orders, it had the measured easy direction for 16 and the anisotropy constant within a factor of two for 10, but another order can reverse its sign. r²SCAN has no unique form for spins that can tilt. On 60 random magnets with small cells, in the DFT code but with smearing, older PAW data and coarser k-meshes, the spin–orbit part in its multicollinear form, which we trust less, differed from the projected form's by a median of 21%, and had the other sign for 6. In the projected form, second variation came within 10% of self-consistent runs for 56 of the 58 of those that had both."}, "notes": ["The anisotropy is for 0 K, and includes the dipolar energy. We haven't tested the orbital moments against measurements.", "The remaining notes are on the crystal's structure and ground state.", "Without a U, r²SCAN can turn an insulating sulfide or selenide with moments into a metal, as r²SCAN did GaV₄S₈ in our tests, though most such metals had no gap in HSE06 either.", "r²SCAN can give a metal moments that are too large, or that the real one lacks, and can choose the wrong order."], "values": {"anisotropy_constant_MJ_per_m3": 0.043, "anisotropy_energy_meV_per_magnetic_atom": 0.061, "easy_axis": "c", "direction_is_clear_of_the_k_point_error": true, "orbital_moments_μB": {"spins along c": {"Mn": 0.006, "Nb": -0.006}, "spins along a": {"Mn": 0.006, "Nb": 0.0}}}, "structure": {"cell": {"a": 9.712}, "sites": [["Ba", "8c", 0.25, 0.25, 0.25], ["Mn", "4a", 0, 0, 0], ["Nb", "4b", 0.5, 0.5, 0.5], ["S", "24e", 0.2495, 0, 0]], "relaxed_in": "r²SCAN", "starting_structure": "a calculated one from the Open Quantum Materials Database"}, "ground_state": {"method": "r²SCAN", "program": "dft", "energy_above_hull_meV_per_atom": 74, "magnetic_order": "antiferromagnetic"}, "notes_on_the_results": {"notes": ["In the calculated order, spins are opposed in 2/3 of the Mn–Mn pairs at 6.87 Å and in none at 9.71 Å. The real crystal's pattern can be another.", "Spin–orbit coupling is added to the collinear state by second variation. In r²SCAN the spin moments within atomic spheres are Mn ±3.76, Nb ±0.03 μB.", "The easy axis is c. Spins at right angles to it, along a, cost 0.061 meV per magnetic atom more, so K = 0.043 MJ/m³, to within about 0.013 from the k-points and how they are summed. The order has less symmetry than the crystal, and this is for the domain whose spins are reversed by the shortest step along [011] and kept by that along [110].", "In meV per magnetic atom, the energy along a less that along c is made of +0.073 from spin–orbit coupling in second variation with smearing, +0.002 from removing the smearing and −0.013 from the dipolar fields between the atoms (without a sample's shape). Half the change in each element's spin–orbit energy is Ba +0.002, Mn +0.004, Nb +0.053, S +0.011. That splits what two elements cause together equally between them, and would add up to the first part if second order were exact.", "Orbital moments are means over a site's atoms, projected on orthogonalised (Löwdin) atomic orbitals, in second variation, and positive where parallel to the atom's spin.", "The dipolar part is summed over the spin density of the run without spin–orbit coupling. It leaves out each atom's field on itself, taking an atom to be all the points that lie nearest to it. With touching spheres as the atoms, it would be −0.014 meV per magnetic atom, in place of −0.013.", "In its projected form, r²SCAN sees the spin density only along the direction that is being tested, so a tilt of the spins away from that direction has no exchange field.", "The finest k-mesh has 864 points. The directions' energies are summed on it by tetrahedra, which have no smearing but converge more slowly with the k-mesh. The density, the spin and orbital moments and the elements' shares have a Gaussian smearing of 0.1 eV. The PAW data and the cutoff, of 528 eV, are the defaults of the DFT code."]}, "run_times": {"this_property": ["r²SCAN single point (20 atoms, 108 k-points, spin-polarised): 27 s on 8 vCPUs (Intel Xeon).", "NumPy and SciPy, dipolar sum over the spin density: 14 s on 8 vCPUs (Intel Xeon).", "r²SCAN single point with force-theorem magnetic anisotropy, continued from the converged state (20 atoms, 108 k-points, 864-point k-mesh for the non-self-consistent bands, spin-polarised): 6.4 min on 8 vCPUs (Intel Xeon).", "Together these used 57 vCPU-minutes."]}}